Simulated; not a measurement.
{"formula": "C30H30HgN4", "space_group": "P-1", "property": "Bader charges", "method": {"name": "r²SCAN+rVV10, with Bader's analysis of the density", "program": "our DFT code", "known_error": "In our tests on over 100 crystals, our DFT code's and VASP's mean charges of an element differed by 0.01 e in the median, and by about 0.3 e at most, in perchlorates, where our DFT code's match a calculation with all the electrons."}, "notes": ["Sites are numbered by element in the order of the structure's list, and are given only where an element's atoms differ by 0.05 e or more.", "A Bader charge is not an oxidation state: in a salt it's usually smaller, and in an alloy it also counts how the atoms share the space.", "Our own script averages the atoms' charges, and gives any maximum of the density on a bond between two like atoms of a non-metal or metalloid to those atoms.", "The values leave out spin–orbit coupling."], "caution": "The crystal's structure or ground state is in some doubt; see the notes after the results.", "structure": {"cell": {"a": 6.17, "b": 9.065, "c": 10.615, "alpha": 86.69, "beta": 88.48, "gamma": 86.86}, "sites": [["N", "2i", 0.0207, 0.7312, 0.5632], ["N", "2i", 0.1742, 0.7096, 0.066], ["H", "2i", 0.051, 0.1453, 0.6025], ["H", "2i", 0.1455, 0.326, 0.5975], ["H", "2i", 0.1833, 0.4251, 0.9078], ["H", "2i", 0.1552, 0.0933, 0.2819], ["H", "2i", 0.2222, 0.8987, 0.5043], ["H", "2i", 0.2816, 0.1875, 0.5075], ["H", "2i", 0.279, 0.6165, 0.7472], ["H", "2i", 0.2705, 0.8242, 0.6583], ["H", "2i", 0.2641, 0.1725, 0.7932], ["H", "2i", 0.2773, 0.2859, 0.1263], ["H", "2i", 0.3607, 0.7227, 0.5268], ["H", "2i", 0.3392, 0.4227, 0.4253], ["H", "2i", 0.3849, 0.861, 0.3192], ["H", "2i", 0.4332, 0.6082, 0.2599], ["H", "2i", 0.4892, 0.6284, 0.0325], ["Hg", "1a", 0, 0, 0], ["C", "2i", 0.0259, 0.3819, 0.3507], ["C", "2i", 0.0693, 0.4609, 0.8348], ["C", "2i", 0.1222, 0.5691, 0.744], ["C", "2i", 0.122, 0.2309, 0.541], ["C", "2i", 0.1332, 0.602, 0.1612], ["C", "2i", 0.2291, 0.7964, 0.5634], ["C", "2i", 0.2244, 0.4522, 0.3515], ["C", "2i", 0.2779, 0.5575, 0.2576], ["C", "2i", 0.2863, 0.9616, 0.8963], ["C", "2i", 0.3107, 0.0777, 0.233], ["C", "2i", 0.3613, 0.7151, 0.0117], ["C", "2i", 0.3607, 0.0696, 0.8095], ["C", "2i", 0.3803, 0.1865, 0.1459], ["C", "2i", 0.4197, 0.8318, 0.9185], ["C", "2i", 0.4404, 0.9489, 0.2547]], "relaxed_in": "r²SCAN+rVV10", "starting_structure": "a measured one from the Crystallography Open Database"}, "values": {"mean_charges_e": {"N": -1.29, "H": 0.04, "Hg": 0.6, "C": 0.12}, "charges_of_unlike_sites_e": {"H1": 0.03, "H2": 0.04, "H3": 0.04, "H4": 0.05, "H5": 0.03, "H6": 0.02, "H7": 0.05, "H8": 0.05, "H9": 0.03, "H10": 0.06, "H11": 0.0, "H12": 0.03, "H13": 0.03, "H14": 0.04, "H15": 0.02, "C1": 0.45, "C2": -0.04, "C3": -0.05, "C4": 0.36, "C5": 0.42, "C6": 0.36, "C7": -0.04, "C8": -0.05, "C9": -0.17, "C10": -0.05, "C11": 0.71, "C12": -0.04, "C13": -0.06, "C14": -0.01, "C15": -0.06}, "mean_basin_volumes_Å3": {"N": 13.1, "H": 6.7, "Hg": 25.9, "C": 10.3}}, "ground_state": {"method": "r²SCAN+rVV10", "program": "our DFT code", "energy_above_hull_meV_per_atom": 195, "magnetic_order": "none"}, "notes_on_the_results": {"notes": ["The remaining notes are on the crystal's structure and ground state.", "In our tests on crystals of molecules, so narrow a gap in r²SCAN+rVV10 was typically 25 to 40% narrower than HSE06's, which may itself be too narrow."]}, "run_times": {"this_property": ["Our DFT code, r²SCAN+rVV10 single point with Bader charges (65 atoms, 64 k-points): 35 s on 16 vCPUs (Intel Xeon)."]}}